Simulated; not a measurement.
{"formula": "GdHfN2", "space_group": "R-3m", "property": "Mössbauer parameters", "of": {"nucleus": "155Gd"}, "method": {"name": "r²SCAN", "program": "dft", "known_error": "In our tests its isomer shifts missed 17 measured ones by 0.02 mm/s on average, of a range of 0.7."}, "notes": ["The parameters are for atoms at rest. Velocities are for the γ ray of 86.5 keV. The coupling is eQVzz, for the ground level's tabulated quadrupole moment Q of +1270 mb (Stone, IAEA, INDC(NDS)-0833, 2021).", "The isomer shift is against a source in SmPd₃, from the density at the nucleus by a straight line that is fitted to the measured shifts of 17 sites. Thirteen of those sites are in closely related silicides, and none is in an oxide. In our tests on three metals, Vzz was 0.4 to 1.6 times the measured one.", "Spin–orbit coupling is left out, which can move the gradients at and beside Gd and Hf. In our tests it moved some heavy elements' by next to nothing, and Bi's in Bi₂Se₃ by over half.", "The gradients are those of the magnetic state, whose order, uneven filling of the orbitals or slight distortion can give a site a gradient or an asymmetry that the structure's symmetry forbids.", "The remaining notes are on the crystal's structure and ground state.", "r²SCAN can choose the wrong magnetic order in a metal."], "values": {"sites": {"Gd": {"isomer_shift_mm_per_s": 0.5, "quadrupole_coupling_mm_per_s": -4.46, "Vzz_1e21_V_per_m2": -10.1, "asymmetry": 0.03, "Vzz_axis": "along c"}}}, "structure": {"cell": {"a": 3.311, "c": 16.65}, "sites": [["Gd", "3a", 0, 0, 0], ["Hf", "3b", 0, 0, 0.5], ["N", "6c", 0, 0, 0.2397]], "relaxed_in": "r²SCAN", "starting_structure": "a calculated one, made by putting other elements into a structure from the Materials Project or the Crystallography Open Database and relaxing it with the learned potential PET-OMat"}, "ground_state": {"method": "r²SCAN", "program": "dft", "energy_above_hull_meV_per_atom": 0, "magnetic_order": "antiferromagnetic"}, "notes_on_the_results": {"notes": ["No hyperfine field is given, since in our tests at Eu and Gd its contact part was 3 to 8 times the whole measured field."]}, "run_times": {"this_property": ["r²SCAN single point with electric field gradients, 2 runs (16 atoms, spin-polarised): 63 s (432 k-points) and 2.1 min (880 k-points) on 16 vCPUs (Intel Xeon)."]}}